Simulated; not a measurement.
{"series": "Ions by the loss of PF3 from Cr(CO)ₙ(PF3), in the gas", "what_changes": "the number of CO ligands, n", "about": "These values are gathered from the members' own records, and the series may have further members that aren't given here. A pair of members is compared in the methods that have both. The methods disagree on it if two put it in opposite orders, each by more than any stated margin, and it's otherwise too close to tell if one is within that margin. Signs are counted likewise. A percentage is null where the mean size is within the margin. Agreement between methods doesn't show that they're right.", "quantities": [{"quantity": "the threshold at 0 K of dissociative attachment, with the electron on what is lost, in eV", "methods_and_checks": ["A threshold is the least energy that an electron has to bring for the parts at rest, with no barrier or resonance calculated, and a negative one means that the step gives out energy. Single points in PySCF, in a triple-zeta basis with diffuse functions (quadruple zeta for CCSD(T)), on ωB97X-D3(BJ) structures, with a shared spin–orbit shift and, unless the value is vertical, zero-point energy. A member may never have been made. Each ion has the lowest form that any start reached. Other isomers weren't searched for, and may lie lower. Thresholds of attachment aren't checked against measurements."], "members": [{"member": "e⁻ + Cr(PF3) → Cr + PF3⁻", "ωB97M-V": 0.34, "PBE0-D3(BJ)": 0.32, "r²SCAN-D4": 0.38, "B2GP-PLYP-D3(BJ)": 0.42, "CCSD(T)": 0.48}, {"member": "e⁻ + Cr(CO)4(PF3) → Cr(CO)4 + PF3⁻", "ωB97M-V": 1.85, "PBE0-D3(BJ)": 1.84, "r²SCAN-D4": 1.82, "B2GP-PLYP-D3(BJ)": 2.11}, {"member": "e⁻ + Cr(CO)5(PF3) → Cr(CO)5 + PF3⁻", "ωB97M-V": 2.02, "PBE0-D3(BJ)": 2.01, "r²SCAN-D4": 1.96, "B2GP-PLYP-D3(BJ)": 2.41}], "agreement": {"margin": 0.05, "all methods": {"on_each_member's_sign": {"agree": 3, "disagree": 0}, "on_each_pair's_order": {"agree": 3, "disagree": 0}}, "PBE0-D3(BJ) against ωB97M-V": {"on_each_member's_sign": {"agree": 3, "disagree": 0}, "on_each_pair's_order": {"agree": 3, "disagree": 0}, "mean_difference": -0.0133, "mean_absolute_difference_as_percent_of_the_mean_size": 1.0, "mean_absolute_difference_in_changes_between_members_as_percent_of_their_mean_size": 0.6}, "r²SCAN-D4 against ωB97M-V": {"on_each_member's_sign": {"agree": 3, "disagree": 0}, "on_each_pair's_order": {"agree": 3, "disagree": 0}, "mean_difference": -0.0167, "mean_absolute_difference_as_percent_of_the_mean_size": 3.1, "mean_absolute_difference_in_changes_between_members_as_percent_of_their_mean_size": 6.0}, "B2GP-PLYP-D3(BJ) against ωB97M-V": {"on_each_member's_sign": {"agree": 3, "disagree": 0}, "on_each_pair's_order": {"agree": 3, "disagree": 0}, "mean_difference": 0.243, "mean_absolute_difference_as_percent_of_the_mean_size": 17.3, "mean_absolute_difference_in_changes_between_members_as_percent_of_their_mean_size": 18.5}}}, {"quantity": "the threshold at 0 K of dissociative ionisation, in eV", "methods_and_checks": ["A threshold is the least energy that an electron has to bring for the parts at rest, with no barrier or resonance calculated, and a negative one means that the step gives out energy. Single points in PySCF, in a triple-zeta basis with diffuse functions (quadruple zeta for CCSD(T)), on ωB97X-D3(BJ) structures, with a shared spin–orbit shift and, unless the value is vertical, zero-point energy. A member may never have been made. Each ion has the lowest form that any start reached. Other isomers weren't searched for, and may lie lower. The check that follows covers only the members that are marked as within it. On 16 measured thresholds of dissociative ionisation (of halomethanes, three hydrides and three carbonyls), ωB97M-V is off by a mean of 0.25 eV (2.1%), which passes the limit of 3% that was set beforehand, as do its trends."], "members": [{"member": "e⁻ + Cr(PF3) → Cr⁺ + PF3 + 2 e⁻", "ωB97M-V": 6.75, "PBE0-D3(BJ)": 7.18, "r²SCAN-D4": 7.57, "B2GP-PLYP-D3(BJ)": 6.84, "CCSD(T)": 6.82}, {"member": "e⁻ + Cr(CO)4(PF3) → Cr(CO)4⁺ + PF3 + 2 e⁻", "note": "The methods disagree on the spin of Cr(CO)4⁺: the quartet is lower in PBE0-D3(BJ) and r²SCAN-D4, by up to 0.15 eV. The relaxed Cr(CO)4⁺ is taken as the sextet in every method. ωB97M-V lies 0.78 eV outside the other functionals' range for this value, so the main value is unsure. In smaller compounds of transition metals where it did so, CCSD(T) usually lay towards the others.", "ωB97M-V": 7.75, "PBE0-D3(BJ)": 8.52, "r²SCAN-D4": 9.35, "B2GP-PLYP-D3(BJ)": 9.66}, {"member": "e⁻ + Cr(CO)5(PF3) → Cr(CO)5⁺ + PF3 + 2 e⁻", "note": "The methods disagree on the spin of Cr(CO)5⁺: the quartet is lower in ωB97M-V, by up to 0.03 eV. The relaxed Cr(CO)5⁺ is taken as the doublet in every method. ωB97M-V lies 0.67 eV outside the other functionals' range for this value, so the main value is unsure. In smaller compounds of transition metals where it did so, CCSD(T) usually lay towards the others. Its own record has more doubts.", "ωB97M-V": 9.1, "PBE0-D3(BJ)": 9.77, "r²SCAN-D4": 10.17, "B2GP-PLYP-D3(BJ)": 10.93}], "agreement": {"margin": 0.05, "all methods": {"on_each_member's_sign": {"agree": 3, "disagree": 0}, "on_each_pair's_order": {"agree": 3, "disagree": 0}}, "PBE0-D3(BJ) against ωB97M-V": {"on_each_member's_sign": {"agree": 3, "disagree": 0}, "on_each_pair's_order": {"agree": 3, "disagree": 0}, "mean_difference": 0.623, "mean_absolute_difference_as_percent_of_the_mean_size": 7.9, "mean_absolute_difference_in_changes_between_members_as_percent_of_their_mean_size": 14.5}, "r²SCAN-D4 against ωB97M-V": {"on_each_member's_sign": {"agree": 3, "disagree": 0}, "on_each_pair's_order": {"agree": 3, "disagree": 0}, "mean_difference": 1.16, "mean_absolute_difference_as_percent_of_the_mean_size": 14.8, "mean_absolute_difference_in_changes_between_members_as_percent_of_their_mean_size": 33.2}, "B2GP-PLYP-D3(BJ) against ωB97M-V": {"on_each_member's_sign": {"agree": 3, "disagree": 0}, "on_each_pair's_order": {"agree": 3, "disagree": 0}, "mean_difference": 1.28, "mean_absolute_difference_as_percent_of_the_mean_size": 16.2, "mean_absolute_difference_in_changes_between_members_as_percent_of_their_mean_size": 77.4}}}, {"quantity": "the threshold at 0 K of dissociative attachment, with the electron on what remains, in eV", "methods_and_checks": ["A threshold is the least energy that an electron has to bring for the parts at rest, with no barrier or resonance calculated, and a negative one means that the step gives out energy. Single points in PySCF, in a triple-zeta basis with diffuse functions (quadruple zeta for CCSD(T)), on ωB97X-D3(BJ) structures, with a shared spin–orbit shift and, unless the value is vertical, zero-point energy. A member may never have been made. Each ion has the lowest form that any start reached. Other isomers weren't searched for, and may lie lower. Thresholds of attachment aren't checked against measurements."], "members": [{"member": "e⁻ + Cr(PF3) → Cr⁻ + PF3", "ωB97M-V": -0.58, "PBE0-D3(BJ)": -0.21, "r²SCAN-D4": -0.12, "B2GP-PLYP-D3(BJ)": -0.39, "CCSD(T)": -0.59}, {"member": "e⁻ + Cr(CO)4(PF3) → Cr(CO)4⁻ + PF3", "note": "In the reference determinant of B2GP-PLYP-D3(BJ), Cr(CO)4⁻ is a mixture of spins (⟨S²⟩ is 0.96, against 0.75 for a pure doublet), which makes B2GP-PLYP-D3(BJ) less sure.", "ωB97M-V": -0.02, "PBE0-D3(BJ)": -0.18, "r²SCAN-D4": -0.36, "B2GP-PLYP-D3(BJ)": 0.04}, {"member": "e⁻ + Cr(CO)5(PF3) → Cr(CO)5⁻ + PF3", "note": "In the reference determinant of B2GP-PLYP-D3(BJ), Cr(CO)5⁻ is a mixture of spins (⟨S²⟩ is 1.06, against 0.75 for a pure doublet), which makes B2GP-PLYP-D3(BJ) less sure.", "ωB97M-V": -0.23, "PBE0-D3(BJ)": -0.42, "r²SCAN-D4": -0.62, "B2GP-PLYP-D3(BJ)": 0.27}], "agreement": {"margin": 0.05, "all methods": {"on_each_member's_sign": {"agree": 1, "disagree": 1, "too_close_to_tell": 1}, "on_each_pair's_order": {"agree": 0, "disagree": 3}}, "PBE0-D3(BJ) against ωB97M-V": {"on_each_member's_sign": {"agree": 2, "disagree": 0, "too_close_to_tell": 1}, "on_each_pair's_order": {"agree": 1, "disagree": 1, "too_close_to_tell": 1}, "mean_difference": 0.00667, "mean_absolute_difference_as_percent_of_the_mean_size": 86.7, "mean_absolute_difference_in_changes_between_members_as_percent_of_their_mean_size": 100.0}, "r²SCAN-D4 against ωB97M-V": {"on_each_member's_sign": {"agree": 2, "disagree": 0, "too_close_to_tell": 1}, "on_each_pair's_order": {"agree": 1, "disagree": 2}, "mean_difference": -0.09, "mean_absolute_difference_as_percent_of_the_mean_size": 143.4, "mean_absolute_difference_in_changes_between_members_as_percent_of_their_mean_size": 151.8}, "B2GP-PLYP-D3(BJ) against ωB97M-V": {"on_each_member's_sign": {"agree": 1, "disagree": 1, "too_close_to_tell": 1}, "on_each_pair's_order": {"agree": 2, "disagree": 1}, "mean_difference": 0.25, "mean_absolute_difference_as_percent_of_the_mean_size": 90.4, "mean_absolute_difference_in_changes_between_members_as_percent_of_their_mean_size": 78.6}}}]}